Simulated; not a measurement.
{"formula": "HfCoPdAl", "space_group": "F-43m", "property": "orbital make-up of the electronic states", "method": {"name": "r²SCAN, with Löwdin's projections of the states", "program": "our DFT code", "known_error": "In our tests on 61 crystals, our DFT code and VASP agreed within 0.05 eV on a centre and 1 point on a share nine times in ten, but another choice of orbitals often changes a share by 10 to 60% of itself, and typically moves a centre by 0.1 eV, or by 0.3 for an early metal's d and 0.7 for a metal's p."}, "notes": ["Our DFT code projects the states on free atoms' orbitals, made orthogonal by Löwdin's method, and our own script averages over energy, so counts and shares are approximate.", "A shell's centre is the mean energy of the middle 80% of its filled states, over all its element's atoms, and its marks are the means around their 10% and 90% points. Its count includes its share of the bonds, so a formally empty shell has one too.", "Energies are from the Fermi level, and states are counted down to −12 eV, or −17 for Hf 5d and Al 3p. A shell may have gaps between its marks, so its centre is a mean and needn't be a level. Weight in a distant band can pull a mark far out, and the centre too.", "Densities of states are of both spins, and are converged to about 5%, except beside narrow peaks and in dips. Those at the Fermi level are averaged over about 0.1 eV, so beside a steep edge they take in its tail.", "The rest of the states lies in shells that aren't named, such as most elements' outer s, or in no orbital, as between the atoms. Most metals' empty p shells aren't projected on, so their neighbours' counts and shares take in part of that weight.", "These states are calculated without spin–orbit coupling, which would split Hf 5d.", "The remaining notes are on the crystal's structure and ground state.", "r²SCAN puts the magnetic metals Cr, Fe and Co too low in energy beside many of their compounds, so one that has been made can seem unstable, most of all where that element is among its competing phases.", "r²SCAN can give a metal moments that are too large, or that the real one lacks, and can choose the wrong order."], "caution": "The crystal's structure or ground state is in some doubt; see the notes after the results.", "structure": {"cell": {"a": 6.246}, "sites": [["Hf", "4a", 0, 0, 0], ["Co", "4c", 0.25, 0.25, 0.25], ["Pd", "4d", 0.75, 0.75, 0.75], ["Al", "4b", 0.5, 0.5, 0.5]], "relaxed_in": "r²SCAN", "starting_structure": "a calculated one from the Open Quantum Materials Database"}, "values": {"filled_shells": {"Hf 5d": {"electrons_per_atom": 3.1, "centre_eV": -2.93, "lower_mark_eV": -6.0, "upper_mark_eV": -0.6}, "Co 3d": {"electrons_per_atom": 7.8, "centre_eV": -2.38, "lower_mark_eV": -4.1, "upper_mark_eV": -1.2}, "Pd 4d": {"electrons_per_atom": 9.2, "centre_eV": -4.33, "lower_mark_eV": -5.5, "upper_mark_eV": -2.5}, "Al 3p": {"electrons_per_atom": 2.5, "centre_eV": -3.35, "lower_mark_eV": -6.1, "upper_mark_eV": -0.9}}, "states_at_the_fermi_level_per_eV_per_atom": 0.35, "mean_states_per_eV_per_atom_in_ranges_from_the_fermi_level": {"−1.5 to 0 eV": 0.58, "−0.3 to 0 eV": 0.36, "0 to 0.3 eV": 0.28, "0 to 1.5 eV": 0.43}, "shares_at_the_fermi_level_percent": {"Hf 5d": 36, "Co 3d": 22, "Al 3p": 16, "Pd 4d": 14, "the rest": 12}, "states_at_the_fermi_level_per_eV_per_atom_of_its_element": {"Hf 5d": 0.5, "Co 3d": 0.3, "Pd 4d": 0.19, "Al 3p": 0.22}}, "ground_state": {"method": "r²SCAN", "program": "our DFT code", "energy_above_hull_meV_per_atom": 33, "magnetic_order": "antiferromagnetic"}, "notes_on_the_results": {"notes": ["Within 1.5 eV of the Fermi level the density of states, per eV and atom and averaged over about 0.1 eV, is highest (1.13) at −1.35 eV. Within 1.5 eV of the Fermi level it is lowest (0.25) at −0.35 eV.", "The remaining notes are on the crystal's structure and ground state.", "In its magnetic order, a distortion strains the crystal by up to 1.7%, which is averaged out in the structure that is given."]}, "run_times": {"this_property": ["Our DFT code, r²SCAN single point with density of states (16 atoms, 7×7×7 k-mesh, 12×12×12 k-mesh for the density of states, spin-polarised): 86 s on 16 vCPUs (AMD EPYC)."]}}